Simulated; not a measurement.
{"formula": "C12H18O5", "space_group": "P-1", "property": "refractive index and optical absorption", "method": {"name": "r²SCAN+rVV10 by independent particles, moved to HSE06's gap, without excitons, local fields, phonons or spin–orbit coupling", "program": "dft", "known_error": "In our tests on three crystals of molecules or rare-gas atoms the refractive index was 6 to 9% too high, partly because their relaxed cells are denser than the measured ones."}, "notes": ["Local fields, which are strong in a molecule or a molecular ion, would lower the index most along its bonds, and can halve the birefringence, though they hardly changed a carbonate's.", "The onsets rest on HSE06's gap, which is too narrow in such crystals, and leave out excitons, which lower a real edge and so take back much of that error, or reverse it. In our two tests, that gap lay 0.3 and 0.4 eV above the measured edge of absorption.", "Coordinates of k are in the reciprocal axes of the conventional cell.", "The remaining notes are on the crystal's structure and ground state.", "In a crystal of molecules, the gap in r²SCAN+rVV10 was typically 35 to 45% narrower than by G₀W₀ in our tests."], "structure": {"cell": {"a": 5.937, "b": 6.173, "c": 16.608, "alpha": 91.59, "beta": 89.55, "gamma": 114.73}, "sites": [["C", "2i", 0.0057, 0.2487, 0.0711], ["C", "2i", 0.0121, 0.4427, 0.1264], ["C", "2i", 0.172, 0.4866, 0.8726], ["C", "2i", 0.1739, 0.7591, 0.5519], ["C", "2i", 0.1975, 0.0172, 0.6776], ["C", "2i", 0.2237, 0.0066, 0.5861], ["C", "2i", 0.2399, 0.5583, 0.1775], ["C", "2i", 0.3142, 0.6327, 0.5937], ["C", "2i", 0.4249, 0.7877, 0.1411], ["C", "2i", 0.4326, 0.0695, 0.7256], ["C", "2i", 0.4386, 0.2052, 0.3663], ["C", "2i", 0.4649, 0.119, 0.281], ["H", "2i", -0.0253, 0.6463, 0.5553], ["H", "2i", 0.0576, 0.848, 0.6992], ["H", "2i", 0.0936, 0.0666, 0.5588], ["H", "2i", 0.1372, 0.1564, 0.6954], ["H", "2i", 0.1665, 0.3406, 0.8336], ["H", "2i", 0.1835, 0.9831, 0.0087], ["H", "2i", 0.1953, 0.5162, 0.6398], ["H", "2i", 0.2181, 0.7733, 0.4876], ["H", "2i", 0.3345, 0.577, 0.9104], ["H", "2i", 0.2852, 0.049, 0.2505], ["H", "2i", 0.326, 0.4349, 0.1864], ["H", "2i", 0.3281, 0.3081, 0.3614], ["H", "2i", 0.3465, 0.5143, 0.5495], ["H", "2i", 0.332, 0.0532, 0.4038], ["H", "2i", 0.3325, 0.9051, 0.1301], ["H", "2i", 0.408, 0.136, 0.5687], ["H", "2i", 0.4092, 0.7283, 0.7529], ["H", "2i", 0.495, 0.7504, 0.0839], ["O", "2i", 0.1688, 0.6187, 0.2548], ["O", "2i", 0.183, 0.193, 0.066], ["O", "2i", 0.1959, 0.8538, 0.9727], ["O", "2i", 0.3679, 0.0999, 0.8069], ["O", "2i", 0.3953, 0.705, 0.3032]], "relaxed_in": "r²SCAN+rVV10", "starting_structure": "a measured one from the Crystallography Open Database"}, "values": {"refractive_index_at_long_wavelengths": 1.64, "electronic_permittivity": 2.68, "refractive_index_at_589_nm": 1.66, "refractive_index_at_589_nm_by_polarisation": {"at 45° from c": 1.57, "at 46° from c": 1.66, "at 7° from a": 1.73}, "birefringence_at_long_wavelengths": 0.144, "birefringence_at_589_nm": 0.16, "abbe_number": 46, "onset_of_direct_absorption_at_1_per_μm_eV": 4.44, "onset_above_band_gap_eV": 0.01, "onset_of_direct_absorption_at_10_per_μm_eV": 5.19, "direct_absorption_at_589_nm_per_μm": 0, "efficiency_of_an_ideal_solar_cell_0.5_μm_thick_by_direct_absorption_percent": 0.0}, "ground_state": {"method": "r²SCAN+rVV10", "program": "dft", "energy_above_hull_meV_per_atom": 247, "magnetic_order": "none"}, "notes_on_the_results": {"notes": ["Every transition is moved up by 1.20 eV, which makes the least direct gap 4.44 eV, as in HSE06. That is also its band gap, to within 0.02 eV.", "The transition across r²SCAN+rVV10's least direct gap, at the zone-boundary point k = (0, 0.5, −0.5), is weak: its Kane energy 2|p|²/m is 0.25 eV, as a mean over polarisations. That is summed over the 2 transitions within about 0.03 eV of the lowest. The first transition at that point whose mean Kane energy is 1 eV or more lies 1.52 eV higher.", "Some polarisation reaches 1 per μm at 4.44 eV, and at 5.29 eV all of them do, a spread of 0.85 eV. The first polarisation lies at 13° from a and the last at 17° from c, 87° apart. In between, the strongest absorption falls back to 0.36 per μm, at 4.94 eV.", "Up to 11 eV, the mean ε₂, smoothed by 0.1 eV, has 7 peaks, of which the lowest in energy and the most prominent are 0.43 at 4.6 eV, 1.5 at 6.0 eV, 0.68 at 6.9 eV and 0.76 at 7.8 eV.", "The remaining notes are on the crystal's structure and ground state.", "Its volume ends 6% smaller than in the measured structure from which it began. The calculation leaves out thermal and zero-point expansion."]}, "run_times": {"this_property": ["HSE06 single point with band energies (70 atoms, 12 k-points, bands at 7 k-points): 24 s on 16 vCPUs (AMD EPYC).", "r²SCAN+rVV10 single point with independent-particle optics (70 atoms, 40 k-points, 20-point k-mesh for the optics, 245 bands, k·p interpolation between the k-points): 70 s on 16 vCPUs (Intel Xeon).", "r²SCAN+rVV10 single point with independent-particle optics (70 atoms, 40 k-points, 1 k-point for the optics, 93 empty bands): 50 s on 16 vCPUs (Intel Xeon).", "Together these used 38 vCPU-minutes."]}}